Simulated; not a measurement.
{"property": "the formation energy and dipole of a step, from a vicinal face", "crystal": "RuAl, in the B2 structure", "terrace": "(110)", "step": "the step along [001]", "vicinal_face": "(430)", "PBEsol_sizes_ang": {"terraces' width": 14.74, "step's period": 2.98, "step's height": 2.11}, "series": ["The step along [001] on RuAl(110), by the terraces' width", "The step along [001] between (110) terraces, on the (430) faces of B2 crystals, by the crystal"], "method": "Plane-wave PAW DFT in VASP 6.6.1, in r²SCAN+rVV10, PBEsol, RPBE and LDA, with the datasets Al and Ru (made for PBE), a cutoff of 400 eV and 0.3 eV of first-order Methfessel–Paxton smearing, from which the energies are extrapolated to none. In rVV10, b is 11.95. PBEsol relaxed the atoms, keeping their symmetry, until no force passed 0.008 eV/Å, with rough real-space projectors and 16 k-points in the whole zone. Each method's energy is a single point on that structure, stretched to the method's own bulk lattice, on 88 k-points in PBEsol and as dense a mesh in the others. Each slab's energy includes a small correction for the truncation of its Ewald sum. The runs have no spin. There is no spin–orbit, zero-point or thermal term. No reconstruction was tried, though some real faces and edges have one.", "definitions": "A vicinal face is a regular staircase of terraces and steps, each one layer high. The step's energy is the face's energy less that of its terraces, for each period or length of step, so it includes the steps' interaction at this spacing. The terraces' part is read from a straight line through the energies of relaxed flat slabs of 4 to 12 layers, whose single points have 874 k-points, at as many Ru atoms for the area projected on the terrace. That fit, and the mean that gives the terrace's work function, weight the thicker slabs more. The edge can end at different rows of atoms, and 2 such endings are given, from the lowest in PBEsol up. No edge with partly filled rows or swapped atoms was tried. An edge with more or less Al has an energy that depends on the chemical potentials. It's given midway between the limits that the pure elements set at 0 K, and at each limit, though other compounds may narrow that range. The dipole is the fall in the work function from the flat terrace's, times the face's area for each period of step and the vacuum's permittivity, and is positive with its positive end outward. Each slab was cut from the bulk crystal with a centre of inversion, so that its two faces are alike, and no atom is held. Lengths are in Å, and atoms are listed from the outermost in. Neighbours are those within 3.09 Å as cut. An atom's move and the mean change in its distances to them are from the slab as cut. Its d centre is the mean energy of its filled d states, relative to the Fermi level.", "known_errors": "This method missed our check against 13 measured step energies, some of which are free energies at high temperature. r²SCAN+rVV10's median error was 17% (PBEsol 11%, LDA 14%, RPBE 41%), within our mark of 20%, but only 61% of clearly different pairs came in the right order, where we asked for 80%. Its eight values on Cu, Ag, Pt and Pb were all within 20%, and two on TiN(100) within 31%. On Nb(110) it was five times the measured value, whose surface probably held oxygen. Its dipoles were 28% under the measured one on Cu(111), and 76% under on Pt(111). In PBEsol tests, steps' energies on Cu(111), Cu(100), Ru(0001), Mo(110) and Ir(111) stayed within ±1.5% in slabs 16 to 24 Å thick. Al's were up to 17% higher at 18 Å than at 24 Å with a denser k-mesh and wider smearing, and their dipoles were up to 3.5 times as large, or of the other sign. From 24 to 36 Å, four of Al's then stayed within ±3%, though their dipoles still moved by 10 to 28%. One on Ir(110) varied by ±9% from 18 to 30 Å, one on Pb(100) by ±10% from 18 to 24 Å, and one on Pb(111) by ±13% from 18 to 36 Å. On wide terraces of Cu and Ag, a k-mesh 1.7 times as dense each way moved them by 1 to 3%. Relaxing in each method moved those on Cu, Ru, Mo and TiN(100) by at most 0.5%. None of 13 steps found a lower structure when shaken in a cell twice as long.", "endings": [{"ending": "the first, in which the atom with fewest neighbours is Al, with 8, and each period has 0.5 more Al atoms than the crystal and its terraces would have", "step_energy_meV_per_period": {"r²SCAN+rVV10": -308, "PBEsol": -320, "RPBE": -260, "LDA": -360}, "step_energy_meV_per_ang": {"r²SCAN+rVV10": -103.4, "PBEsol": -107.5, "RPBE": -86.1, "LDA": -121.7}, "agreement": "The methods agree on its sign, and their range is 32% of their mean.", "step_energy_at_the_Ru-rich_limit_meV_per_period": {"r²SCAN+rVV10": 42, "PBEsol": -13, "RPBE": 55, "LDA": -46}, "step_energy_at_the_Al-rich_limit_meV_per_period": {"r²SCAN+rVV10": -658, "PBEsol": -627, "RPBE": -575, "LDA": -674}, "changes_in_PBEsol's_energy_per_period_in_numerical_checks": {"a slab about 13 Å thick in place of 18": "+16 meV (5%)", "a k-mesh about 1.25 times as coarse each way": "-14 meV (4%)", "the two flat slabs of the nearest thicknesses in place of the line through all": "-1 meV (0%)"}, "trial_with_spin": "In r²SCAN+rVV10, on the relaxation's k-mesh and begun with 1 μB on each transition-metal atom, the thinner slab kept up to 0.12 μB on an atom, and changed in energy by +0 meV for each period of step, with its terrace and all that lies beneath.", "vicinal_face's_surface_energy_J_per_m2": {"r²SCAN+rVV10": 2.572, "PBEsol": 2.388, "RPBE": 1.952, "LDA": 2.474}, "vicinal_face's_work_function_eV": {"r²SCAN+rVV10": 4.66, "PBEsol": 4.63, "RPBE": 4.42, "LDA": 4.8}, "step_dipole_debye_per_period": {"r²SCAN+rVV10": 0.2, "PBEsol": 0.209, "RPBE": 0.187, "LDA": 0.221}, "change_in_PBEsol's_dipole_on_the_thinner_slab": "+0.001 debye (1%)", "in_PBEsol": {"missing_neighbours_per_period_beyond_the_terraces'": 2.0, "fall_in_the_step's_energy_by_relaxation_meV_per_period": 198, "slab": {"face": "(430)", "atoms": {"Al": 30, "Ru": 29}, "thickness_in_the_terrace's_layers": 8.3, "cell_ang": [[2.978, 0.0, 0.0], [0.0, 14.888, 0.0], [0.0, 0.0, 29.3]], "upper_face's_atoms_that_lack_neighbours": ["Al at 1.49 0.63 23.18; 8 neighbours; moved by +0.00 -0.26 -0.10; bonds -2.1%", "Ru at 0.00 13.57 22.94; 10 neighbours; moved by +0.00 -0.13 -0.05; bonds -1.2%; d centre -1.93 eV", "Al at 1.49 11.53 22.65; 10 neighbours; moved by +0.00 -0.08 -0.04; bonds -0.5%", "Ru at 0.00 9.50 22.33; 10 neighbours; moved by +0.00 -0.03 -0.06; bonds -0.8%; d centre -1.86 eV", "Al at 1.49 7.45 22.07; 10 neighbours; moved by +0.00 +0.00 -0.03; bonds -0.4%", "Ru at 0.00 5.39 21.76; 10 neighbours; moved by +0.00 +0.03 -0.03; bonds -0.6%; d centre -1.84 eV", "Al at 1.49 3.31 21.52; 11 neighbours; moved by +0.00 +0.04 +0.02; bonds +0.3%", "Ru at 0.00 1.25 21.28; 13 neighbours; moved by +0.00 +0.05 +0.08; bonds +0.3%; d centre -2.22 eV"]}}}, {"ending": "the second, in which the atom with fewest neighbours is Ru, with 8, and each period has 0.5 fewer Al atoms than the crystal and its terraces would have", "step_energy_meV_per_period": {"r²SCAN+rVV10": 1306, "PBEsol": 1313, "RPBE": 1143, "LDA": 1375}, "step_energy_meV_per_ang": {"r²SCAN+rVV10": 438.0, "PBEsol": 440.9, "RPBE": 378.4, "LDA": 464.4}, "agreement": "The methods agree on its sign, and their range is 18% of their mean.", "step_energy_at_the_Ru-rich_limit_meV_per_period": {"r²SCAN+rVV10": 955, "PBEsol": 1006, "RPBE": 828, "LDA": 1061}, "step_energy_at_the_Al-rich_limit_meV_per_period": {"r²SCAN+rVV10": 1656, "PBEsol": 1620, "RPBE": 1458, "LDA": 1689}, "changes_in_PBEsol's_energy_per_period_in_numerical_checks": {"a slab about 13 Å thick in place of 18": "+30 meV (2%)", "a k-mesh about 1.25 times as coarse each way": "-9 meV (1%)", "the two flat slabs of the nearest thicknesses in place of the line through all": "-5 meV (0%)"}, "trial_with_spin": "In r²SCAN+rVV10, on the relaxation's k-mesh and begun with 1 μB on each transition-metal atom, the thinner slab kept up to 1.05 μB on an atom, and changed in energy by -94 meV for each period of step, with its terrace and all that lies beneath.", "vicinal_face's_surface_energy_J_per_m2": {"r²SCAN+rVV10": 3.154, "PBEsol": 2.978, "RPBE": 2.445, "LDA": 3.108}, "vicinal_face's_work_function_eV": {"r²SCAN+rVV10": 4.67, "PBEsol": 4.68, "RPBE": 4.44, "LDA": 4.88}, "step_dipole_debye_per_period": {"r²SCAN+rVV10": 0.192, "PBEsol": 0.146, "RPBE": 0.167, "LDA": 0.121}, "change_in_PBEsol's_dipole_on_the_thinner_slab": "-0.001 debye (1%)", "in_PBEsol": {"missing_neighbours_per_period_beyond_the_terraces'": 2.0, "fall_in_the_step's_energy_by_relaxation_meV_per_period": 191, "slab": {"face": "(430)", "atoms": {"Ru": 30, "Al": 29}, "thickness_in_the_terrace's_layers": 8.6, "cell_ang": [[2.978, 0.0, 0.0], [0.0, 14.888, 0.0], [0.0, 0.0, 29.3]], "upper_face's_atoms_that_lack_neighbours": ["Ru at 0.00 1.02 23.06; 8 neighbours; moved by +0.00 +0.12 -0.23; bonds -2.2%; d centre -1.85 eV", "Al at 1.49 13.75 22.92; 10 neighbours; moved by +0.00 +0.05 -0.06; bonds +0.1%", "Ru at 0.00 11.65 22.66; 10 neighbours; moved by +0.00 +0.04 -0.03; bonds -0.1%; d centre -1.81 eV", "Al at 1.49 9.54 22.38; 10 neighbours; moved by +0.00 +0.01 -0.01; bonds +0.1%", "Ru at 0.00 7.44 22.07; 10 neighbours; moved by +0.00 -0.01 -0.03; bonds +0.0%; d centre -1.81 eV", "Al at 1.49 5.30 21.83; 10 neighbours; moved by +0.00 -0.06 +0.03; bonds +0.6%", "Ru at 0.00 3.16 21.60; 11 neighbours; moved by +0.00 -0.12 +0.10; bonds +0.0%; d centre -2.09 eV", "Al at 1.49 1.13 21.05; 13 neighbours; moved by +0.00 -0.06 -0.15; bonds -1.7%"]}}}], "terrace's_surface_energy_J_per_m2": {"r²SCAN+rVV10": 2.71, "PBEsol": 2.529, "RPBE": 2.064, "LDA": 2.632}, "terrace's_work_function_eV": {"r²SCAN+rVV10": 4.83, "PBEsol": 4.8, "RPBE": 4.58, "LDA": 4.99}, "crystal's_formation_energy_eV_per_formula_unit": {"r²SCAN+rVV10": -1.4, "PBEsol": -1.23, "RPBE": -1.26, "LDA": -1.26}, "bulk_lattices_ang": {"r²SCAN+rVV10": {"a": 2.981}, "PBEsol": {"a": 2.978}, "RPBE": {"a": 3.02}, "LDA": {"a": 2.961}}, "doubts": ["Some of these results are doubtful; see the notes after them."], "notes_on_the_results": {"doubts": ["Of the second ending: In r²SCAN+rVV10, spin lowers the thinner slab by 94 meV for each period of step, so that method's values, which are without spin, aren't of its lowest state. The other methods weren't tried with spin.", "The energy is negative in r²SCAN+rVV10, PBEsol, RPBE and LDA, by which the unreconstructed terrace may be unstable against forming steps."]}, "run_times": ["r²SCAN+rVV10 fit of a bulk lattice, in VASP, 3 runs (1 to 2 atoms): 104 to 517 s each on 16 vCPUs (AMD EPYC).", "PBEsol fit of a bulk lattice, in VASP, 3 runs (1 to 2 atoms): 15 to 189 s each on 16 vCPUs (AMD EPYC).", "RPBE fit of a bulk lattice, in VASP, 3 runs (1 to 2 atoms): 18 to 158 s each on 16 vCPUs (AMD EPYC, Intel Xeon).", "LDA fit of a bulk lattice, in VASP, 3 runs (1 to 2 atoms): 18 to 156 s each on 16 vCPUs (AMD EPYC).", "PBEsol relaxation of a slab, in VASP, 4 runs (43 to 59 atoms): 402 to 867 s each on 32 vCPUs (AMD EPYC, Intel Xeon).", "r²SCAN+rVV10 single point of a slab, in VASP, 6 runs (43 to 59 atoms): 210 to 3,048 s each on 32 vCPUs (AMD EPYC, Intel Xeon).", "PBEsol relaxation of a slab, in VASP, 9 runs (8 to 24 atoms): 111 to 1,452 s each on 16 vCPUs (AMD EPYC, Intel Xeon).", "r²SCAN+rVV10 single point of a slab, in VASP, 13 runs (8 to 24 atoms): 397 to 4,839 s each on 16 vCPUs (AMD EPYC, Intel Xeon).", "PBEsol single point of a slab, in VASP, 6 runs (43 to 59 atoms): 509 to 1,282 s each on 32 vCPUs (AMD EPYC, Intel Xeon).", "PBEsol single point of a slab, in VASP, 9 runs (8 to 24 atoms): 144 to 1,355 s each on 16 vCPUs (AMD EPYC, Intel Xeon).", "RPBE single point of a slab, in VASP, 2 runs (59 atoms): 1,298 to 1,309 s each on 32 vCPUs (AMD EPYC).", "RPBE single point of a slab, in VASP, 9 runs (8 to 24 atoms): 93 to 2,835 s each on 16 vCPUs (AMD EPYC, Intel Xeon).", "LDA single point of a slab, in VASP, 2 runs (59 atoms): 1,284 to 1,562 s each on 32 vCPUs (AMD EPYC).", "LDA single point of a slab, in VASP, 9 runs (8 to 24 atoms): 147 to 1,608 s each on 16 vCPUs (AMD EPYC, Intel Xeon)."]}